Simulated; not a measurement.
{"formula": "Ta3VSe8", "space_group": "R-3m", "property": "orbital make-up of the electronic states", "method": {"name": "r²SCAN+rVV10, with Löwdin's projections of the states", "program": "our DFT code", "known_error": "In our tests on 61 crystals, our DFT code and VASP agreed within 0.05 eV on a centre and 1 point on a share nine times in ten, but another choice of orbitals often changes a share by 10 to 60% of itself, and typically moves a centre by 0.1 eV, or by 0.3 for an early metal's d and 0.7 for a metal's p."}, "notes": ["Our DFT code projects the states on free atoms' orbitals, made orthogonal by Löwdin's method, and our own script averages over energy, so counts and shares are approximate.", "A shell's centre is the mean energy of the middle 80% of its filled states, over all its element's atoms, and its marks are the means around their 10% and 90% points. Its count includes its share of the bonds, so a formally empty shell has one too.", "Energies are from the Fermi level, and states are counted down to −17 eV. A shell may have gaps between its marks, so its centre is a mean and needn't be a level. Weight in a distant band can pull a mark far out, and the centre too.", "Densities of states are of both spins, and are converged to about 5%, except beside narrow peaks and in dips. Those at the Fermi level are averaged over about 0.1 eV, so beside a steep edge they take in its tail.", "The rest of the states lies in shells that aren't named, such as most elements' outer s, or in no orbital, as between the atoms. Most metals' empty p shells aren't projected on, so their neighbours' counts and shares take in part of that weight.", "These states are calculated without spin–orbit coupling, which would split Se 4p and Ta 5d.", "The remaining notes are on the crystal's structure and ground state.", "Without a U, r²SCAN+rVV10 can turn an insulating sulfide or selenide with moments into a metal, as r²SCAN did GaV₄S₈ in our tests, though most such metals had no gap in HSE06 either.", "r²SCAN+rVV10 can give a metal moments that are too large, or that the real one lacks, and can choose the wrong order."], "caution": "The crystal's structure or ground state is in some doubt; see the notes after the results.", "values": {"filled_shells": {"Ta 5d": {"electrons_per_atom": 3.8, "centre_eV": null, "lower_mark_eV": null, "upper_mark_eV": -0.7}, "V 3d": {"electrons_per_atom": 3.8, "centre_eV": -1.78, "lower_mark_eV": -4.9, "upper_mark_eV": -0.3}, "Se 4p": {"electrons_per_atom": 4.4, "centre_eV": -3.46, "lower_mark_eV": -5.4, "upper_mark_eV": -1.6}}, "states_at_the_fermi_level_per_eV_per_atom": 0.35, "mean_states_per_eV_per_atom_in_ranges_from_the_fermi_level": {"−1.5 to 0 eV": 0.36, "−0.3 to 0 eV": 0.43, "0 to 0.3 eV": 0.37, "0 to 1.5 eV": 0.48}, "shares_at_the_fermi_level_percent": {"Ta 5d": 46, "Se 4p": 29, "V 3d": 21, "the rest": 4}, "states_at_the_fermi_level_per_eV_per_atom_of_its_element": {"Ta 5d": 0.63, "V 3d": 0.89, "Se 4p": 0.15}}, "structure": {"cell": {"a": 7.005, "c": 19.15}, "sites": [["Ta", "9d", 0.5, 0, 0.5], ["V", "3b", 0, 0, 0.5], ["Se", "6c", 0, 0, 0.2514], ["Se", "18h", 0.1654, 0.8346, 0.5829]], "relaxed_in": "r²SCAN+rVV10", "starting_structure": "a calculated one from the Alexandria database"}, "ground_state": {"method": "r²SCAN+rVV10", "program": "our DFT code", "energy_above_hull_meV_per_atom": 11, "magnetic_order": "antiferromagnetic"}, "notes_on_the_results": {"notes": ["Part of Ta 5d lies far down, among the s bands, which pull its lower mark down to −9.4 eV, and can pull its centre too, which comes out at −3.65 eV, so neither is given as a value.", "Within 1.5 eV of the Fermi level the density of states, per eV and atom and averaged over about 0.1 eV, is highest (0.77) at the upper end of that range. Within 1.5 eV of the Fermi level it is lowest (0.22) at −0.85 eV.", "The remaining notes are on the crystal's structure and ground state.", "The crystal's relaxation began in space group C2/m with 12 atoms in the primitive cell, and ended within 0.03 Å of the higher symmetry of space group R-3m.", "A non-collinear magnetic order, of which none was calculated, is likely to be lower."]}, "run_times": {"this_property": ["Our DFT code, r²SCAN+rVV10 single point with density of states (24 atoms, 108 k-points, 726-point k-mesh for the density of states, spin-polarised): 6.0 min on 16 vCPUs (AMD EPYC)."]}}